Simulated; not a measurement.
{"formula": "Ti2GeSi3", "space_group": "C222_1", "property": "relaxed structure and formation energy", "method": {"name": "r²SCAN", "program": "dft", "known_error": "On alloys and other crystals with few anions or none in our tests, it missed measured formation enthalpies by 0.05 eV per atom and volumes by 1.5% on average. Its competing phases and elements may have used one too. Put on one zero, their energies agreed within 0.13 meV per atom in nine of ten, but about one magnetic run in fifty ended in another state."}, "notes": ["A learned potential took the relaxation's first steps, and DFT finished it. No distortion of lower symmetry was looked for, except any that an order of spins or orbitals brings, so the crystal may be unstable against one.", "The hull is built from a list of measured and predicted phases of these elements, in the same method. Most of those were relaxed by a learned potential and then loosely by DFT, which in a few left the potential's cell as it was.", "In our tests the cohesive energies of 22 transition metals missed by 0.4 eV per atom on average, and a compound carries its elements' errors in proportion.", "The states at the Fermi level are averaged over about 0.1 eV.", "A label such as Ti1 counts that element's sites, in the structure's order.", "The formation energy is relative to ω-Ti (lower in r²SCAN than its usual form), diamond Ge and diamond Si.", "The TiSi₂ in the mixture lies 23 meV per atom below its usual form, which is in space group Fddd (COD 1532210).", "Our list of phases has no other structure of this formula, so none was compared."], "values": {"formation_energy_eV_per_atom": -0.474, "energy_above_hull_meV_per_atom": 65, "cohesive_energy_eV_per_atom": 5.02, "band_gap_eV": 0.0, "states_at_fermi_level_per_eV_per_atom": 0.36, "unenhanced_sommerfeld_coefficient_mJ_per_K2_per_mol_of_atoms": 0.84, "density_g_per_cm3": 4.84, "volume_Å3_per_atom": 14.43, "magnetic_order": "none", "dimensions_of_bonding": 3, "is_polar": false, "nearest_neighbours_Å": {"Si–Si": 2.51, "Ti–Si": 2.56, "Ti–Ge": 2.57}, "neighbours": {"Ti1": "8 Si at 2.56 to 2.82 Å, 2 Ge at 2.57 Å and 4 Ti (2 at 3.22 and 2 at 3.24 Å)", "Ti2": "7 Si at 2.56 to 2.80 Å, 3 Ge (2 at 2.78 and 1 at 2.80 Å) and 4 Ti (2 at 3.22 and 2 at 3.24 Å)", "Ge": "5 Ti (2 at 2.57, 2 at 2.78 and 1 at 2.80 Å) and 5 Si (2 at 2.59, 1 at 2.73 and 2 at 2.82 Å)", "Si1": "2 Si at 2.51 Å, 5 Ti (2 at 2.56, 2 at 2.78 and 1 at 2.80 Å) and 3 Ge (1 at 2.73 and 2 at 2.82 Å)", "Si2": "4 Si (1 at 2.51, 1 at 2.73 and 2 at 2.82 Å), 5 Ti at 2.56 to 2.82 Å and 1 Ge at 2.59 Å"}, "lowest_mixture_of_other_formulas": [{"formula": "TiSi2", "space_group": "Cmcm", "share_of_atoms": 0.5, "formation_energy_eV_per_atom": -0.547, "structure_is_from": "the Materials Project"}, {"formula": "TiSi", "space_group": "Pnma", "share_of_atoms": 0.333, "formation_energy_eV_per_atom": -0.796, "structure_is_from": "the Materials Project"}, {"formula": "Ge", "share_of_atoms": 0.167}], "energy_above_that_mixture_meV_per_atom": 65}, "structure": {"cell": {"a": 4.843, "b": 8.335, "c": 8.581}, "sites": [["Ti", "4a", 0.2472, 0, 0], ["Ti", "4b", 0, 0.751, 0.25], ["Ge", "4b", 0, 0.4146, 0.25], ["Si", "4b", 0, 0.0873, 0.25], ["Si", "8c", 0.244, 0.1638, 0.4968]], "relaxed_in": "r²SCAN", "before_relaxation": {"source": "an ordered model of a disordered alloy, made by putting other elements into a structure from the Materials Project or the Crystallography Open Database and relaxing it with the learned potential PET-OMat", "space_group": "C222_1", "cell": {"a": 4.871, "b": 8.355, "c": 8.64}, "sites": [["Ti", "4a", 0.2457, 0, 0], ["Ti", "4b", 0, 0.7511, 0.25], ["Ge", "4b", 0, 0.414, 0.25], ["Si", "4b", 0, 0.087, 0.25], ["Si", "8c", 0.2441, 0.1633, 0.4969]]}}, "notes_on_the_results": {"notes": ["No lower state came from starting with parallel spins."]}, "run_times": {"relaxation_and_ground_state": ["The learned potential PET-MAD, first guess at the structure, which DFT may not use (12 atoms): 11 s on 4 vCPUs (Intel Xeon).", "r²SCAN single point, 5 runs (12 atoms): from 12 s (180 k-points, light settings) to 27 s (500 k-points) on 4 vCPUs (AMD EPYC), summing to 1.7 min.", "r²SCAN relaxation, 2 runs (12 atoms): 11 s (256 k-points, 6 steps) and 16 s (500 k-points, 4 steps) on 16 vCPUs (AMD EPYC).", "r²SCAN single point with band energies (12 atoms, 256 k-points, bands at 223 k-points): 18 s on 16 vCPUs (AMD EPYC).", "Together these used 19 vCPU-minutes."]}}